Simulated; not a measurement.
{"formula": "Na2Fe(SO4)F3", "space_group": "P2_1/m", "property": "lattice thermal conductivity", "of": {"temperature_K": 600}, "method": {"name": "the phonons' Boltzmann equation with three-phonon, four-phonon and isotope scattering but none by spins, and wave-like tunnelling between branches, on forces from r²SCAN+U", "program": "The DFT code, phono3py 4.13 and FourPhonon 1.3, with our own scripts for the force constants", "known_error": "In our tests near 300 K, some in PBEsol, crystals that were too anharmonic for this method or had imaginary modes came out at 0.3 to 4 times the measured value."}, "notes": ["The crystal is taken as perfectly ordered, and any mixing of its elements on one kind of site, as in a solid solution, would usually lower the conductivity, and greatly if their masses differ widely.", "The forces are those of the antiferromagnetic state that was calculated, at 0 K. Heat that the spins carry is left out, and so is their scattering of phonons. That scattering would lower the lattice's part, above all where the spins are disordered. In our test at 300 K, MnF₂, MnO and MnTe, and NiO and Fe₂O₃ with a U, came out at 0.7 to 1.4 times their measured conductivities, but Cr₂O₃ at 3.4 times.", "An element's sites are numbered in the order in which the structure lists them.", "Wavevectors q are in the reciprocal axes of the conventional cell.", "The remaining notes are on the crystal's structure and ground state.", "In our tests on oxides, the gap in r²SCAN with a U missed measured ones by 0.5 eV on average, and was about as often too wide as too narrow.", "r²SCAN+U can choose the wrong magnetic order, or give one to a crystal that really has none."], "caution": "Some of these results are doubtful; see the notes after them.", "values": {"conductivity_W_per_m_K": null}, "structure": {"cell": {"a": 5.665, "b": 7.385, "c": 6.907, "beta": 110.18}, "sites": [["Na", "2a", 0, 0, 0], ["Na", "2e", 0.0632, 0.25, 0.5921], ["Fe", "2d", 0.5, 0, 0.5], ["S", "2e", 0.5362, 0.25, 0.1191], ["O", "2e", 0.2745, 0.25, 0.9772], ["O", "2e", 0.7225, 0.25, 0.0181], ["O", "4f", 0.4204, 0.5858, 0.7442], ["F", "2e", 0.4556, 0.25, 0.5764], ["F", "4f", 0.147, 0.5063, 0.3496]], "relaxed_in": "r²SCAN+U (U = 2.5 eV on Fe)", "starting_structure": "a calculated one from the Materials Project"}, "ground_state": {"method": "r²SCAN+U", "program": "dft", "energy_above_hull_meV_per_atom": 3, "magnetic_order": "antiferromagnetic"}, "notes_on_the_results": {"notes": ["The conductivity isn't settled, since at 600 K the calculated widths of its phonons are on average 34.5% of their frequencies, counting none as over 100%, and we trust this perturbation theory only up to 8%. Without four-phonon scattering, whose calculated rates are unsure once they are so high, the mean width would be 18.2%. The fitted force constants give no imaginary phonon.", "The solution itself came to 0.94 W/(m K), as a mean over directions. That and the figures below may be far off, and count as no values. In our tests, crystals that were too anharmonic mostly came out at 0.4 to 0.9 times their measured conductivities, but CuI at 4 times. The force constants were fitted to the forces in 70 randomly displaced supercells, with Born charges found by perturbation theory with PBEsol+U, on the crystal as relaxed in that, with a U of 3.5 eV on Fe.", "By direction, the solution came to 0.87 W/(m K) along a, 1.03 along b and 0.88 along c, and its principal values are 0.84, 0.96 and 1.03. The lowest lies 33° from a.", "The heat capacity is 3.05 MJ/(m³ K). In displacements as large as classical thermal motion's, the cubic forces are 23% of the harmonic ones. The strongest bonds set that figure, which says little of a loosely held atom. Over all the modes, most of which carry little heat, the phonons' widths are on average 34.5% of their frequencies, and would be 18.2% without four-phonon scattering. Four-phonon collisions make 39% of the scattering of those that carry the heat.", "Half of the heat is carried by phonons below 259 cm⁻¹, and nine tenths below 648, in a spectrum that reaches 1270 and whose widest gap runs from 668 to 981. Half is carried by free paths of over 0.31 nm, in modes that hold 4.0% of the heat capacity. Half is carried by phonons that are faster than 2.2 km/s, and half by those that live longer than 0.14 ps. These medians follow whichever modes still carry the heat, so more scattering can raise them.", "By frequency, in steps of 200 cm⁻¹ from zero, the shares of the heat are 43, 34, 12, 3, 0 and 5%, with 2% above 1200. By branch, counted from the lowest at each wavevector, the first 6 carry 5, 17, 5, 1, 1 and 1%, and the other 60 together 70%.", "These are the 8 modes with the largest shares of the heat on this mesh of 343 wavevectors, each with its number of equivalent wavevectors, its frequency, speed and lifetime, and their joint share: branch 2 at q = (1/7, 1/7, 0), ×4, 33 cm⁻¹, 2.9 km/s, 2.9 ps, 4.7%; branch 2 at q = (0, 0, 1/7), ×2, 23 cm⁻¹, 3.0 km/s, 5.3 ps, 4.6%; branch 2 at q = (0, 1/7, 0), ×2, 21 cm⁻¹, 3.1 km/s, 2.4 ps, 2.0%; branch 3 at q = (1/7, 0, 0), ×2, 42 cm⁻¹, 4.1 km/s, 0.75 ps, 1.6%; branch 2 at q = (0, 1/7, 1/7), ×4, 30 cm⁻¹, 3.0 km/s, 0.66 ps, 1.0%; branch 2 at q = (1/7, 0, 0), ×2, 26 cm⁻¹, 3.4 km/s, 0.58 ps, 0.8%; branch 1 at q = (0, 0, 1/7), ×2, 17 cm⁻¹, 2.2 km/s, 1.3 ps, 0.7%; branch 3 at q = (1/7, 0, −1/7), ×2, 38 cm⁻¹, 3.9 km/s, 0.37 ps, 0.7%. The modes nearest Γ also stand for the longer waves that the mesh misses, so their shares, and those of the lowest frequencies, depend on the mesh. The four-phonon rates are sampled at random, so the lifetime and share of a mode that is scattered mostly that way can be far off.", "It would be 25% higher without four-phonon scattering, the same with one isotope of each element, and the same by relaxation times, which treat every collision as resisting the flow. Tunnelling between modes gives 84% of it, or 0.79 W/(m K), which is left out of the shares of the heat above. In grains of 100 nm, whose walls scatter every phonon, it is 0.94 W/(m K), or 100% as much. That includes 0.79 W/(m K) of tunnelling, which was calculated again with the walls' scattering added to the modes' widths. Of the heat in those grains, tunnelling aside, half is carried below 265 cm⁻¹ and nine tenths below 650, and the lowest three branches carry 26%. With tunnelling, the conductivity within such a grain is 0.87 W/(m K) along a, 1.03 along b and 0.88 along c. Tunnelling isn't calculated again for the mean values without four-phonon scattering and with one isotope of each element, but is held at 0.79 W/(m K).", "By the fitted force constants, the lowest optical mode at Γ is 60 cm⁻¹, with 81% of its kinetic energy on Na (73% on Na2); and the lowest mode of the waves that double the cell, at q = (1/2, 0, 1/2), is 36 cm⁻¹, moving the atoms mostly along b, with 34% of its kinetic energy on F (27% on F2), 27% on Na (19% on Na2), 23% on Fe and 11% on O. Under 40 cm⁻¹ the fit can be off by tens of cm⁻¹, and can hide a weak instability. A mode can be low because its atoms are heavy, so these shares needn't show which atom is held most loosely.", "At 600 K its phonons are strongly damped. Heat then also shifts their frequencies, which is left out, and can change the value by a third or more.", "A separate calculation of its harmonic spectrum, by frozen waves, found no imaginary mode at its own wavevectors."]}, "run_times": {"this_property": ["Drawing of randomly displaced supercells: 2 s on 4 vCPUs (Intel Xeon).", "r²SCAN+U single point, 74 runs (spin-polarised): from 11 s (66 atoms, 4 k-points) to 50 s (110 atoms, 2×2×2 k-mesh) on 16 vCPUs, summing to 33 min.", "PBEsol+U single point (22 atoms, 40 k-points, spin-polarised): 23 s on 4 vCPUs (AMD EPYC).", "PBEsol+U single point (22 atoms, 150 k-points, spin-polarised): 18 s on 16 vCPUs (AMD EPYC).", "PBEsol+U relaxation, 2 runs (22 atoms, spin-polarised): 9 s (36 k-points, 2 steps) and 27 s (40 k-points, 12 steps) on 16 vCPUs (AMD EPYC).", "PBEsol+U single point with band energies, 3 runs (22 atoms, 150 k-points, spin-polarised): from 23 s (bands at 15 k-points) to 31 s (bands at 141 k-points) on 16 vCPUs, summing to 83 s.", "PBEsol+U DFPT permittivity and Born charges with their ground state (22 atoms, 48 k-points, further k-points of its own for the field's response, spin-polarised): 63 s on 16 vCPUs (AMD EPYC).", "phono3py and FourPhonon, phonon Boltzmann transport with three-phonon scattering and randomly sampled four-phonon processes, after a fit of force constants to given forces (22 atoms, 343 three-phonon q-points): 11 min on 16 vCPUs (AMD EPYC).", "Together these used 13 vCPU-hours."]}}